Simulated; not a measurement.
{"formula": "MgZr4O9", "space_group": "C2/m", "property": "Seebeck coefficient against doping and temperature", "of": {"carriers": "electrons"}, "method": {"name": "Boltzmann equation at a constant relaxation time, on HSE06's bands with spin–orbit coupling, as our own script fitted them to its levels and r²SCAN's", "program": "The DFT code and BoltzTraP2 26.3.1", "known_error": "In our only tests with gaps over 1 eV in r²SCAN, on three oxides and TiCoSb, whose gaps reach 2.2 eV, it fell short of all 14 measured coefficients, typically by a third. Our checks add no k-points between the lines that a note describes, so a value can occasionally be off by several times what they show, above all where many bands cross near an edge, as in a supercell."}, "notes": ["Each mass is that of one parabolic band with as many electrons and the same conductivity or Seebeck coefficient.", "While one sign of carrier conducts, the coefficient depends on how the relaxation time changes with energy, and not on its length. The second set of values has scattering in proportion to the density of states, which in doped crystals missed measurements by more, nearly always falling short, and sometimes had the wrong sign.", "The highest power factor is sought among the dopings of 10¹⁷ to 10²¹ per cm³ that give the coefficient the carriers' own sign, and leave the Fermi level within 0.5 eV of the gap.", "Doping only moves the Fermi level in the static crystal's bands, which is crude at 10²¹ per cm³. Phonon drag and polarons are left out, and whether the crystal can be so doped or so heated isn't calculated.", "The remaining notes are on the crystal's structure and ground state.", "The gap in r²SCAN is typically 20 to 30% too narrow, by our tests."], "caution": "Some of these results are doubtful; see the notes after them.", "values": {"net_doping_per_cm3": [1e+18, 1e+19, 1e+20, 1e+21], "seebeck_coefficient_microvolt_per_K": {"300 K": [-600, -402, -210, -44], "600 K": [-668, -469, -272, -77], "900 K": [-697, -499, -300, -100]}, "seebeck_coefficient_with_scattering_by_density_of_states_microvolt_per_K": {"300 K": [-565, -367, -174, -66], "600 K": [-659, -461, -267, -97], "900 K": [-701, -502, -306, -111]}, "seebeck_coefficient_by_axis_microvolt_per_K": {"best conducting": {"300 K": [-616, -418, -226, -49], "600 K": [-680, -482, -284, -82], "900 K": [-705, -507, -308, -102]}, "second": {"300 K": [-548, -350, -149, 63], "600 K": [-592, -393, -192, 40], "900 K": [-619, -421, -220, -18]}, "third": {"300 K": [null, null, null, null], "600 K": [null, null, null, null], "900 K": [null, null, null, null]}}, "conductivity_over_relaxation_time_1e18_per_ohm_m_s": {"300 K": [0.0096, 0.096, 0.91, 6.4], "600 K": [0.0076, 0.076, 0.74, 5.9], "900 K": [0.0066, 0.066, 0.65, 5.4]}, "conductivity_over_relaxation_time_by_axis_1e18_per_ohm_m_s": {"best conducting": {"300 K": [0.022, 0.22, 2.1, 18], "600 K": [0.02, 0.2, 1.9, 17], "900 K": [0.018, 0.18, 1.8, 16]}, "second": {"300 K": [0.007, 0.069, 0.59, 0.93], "600 K": [0.0033, 0.033, 0.29, 0.79], "900 K": [0.002, 0.02, 0.18, 0.68]}, "third": {"300 K": [null, null, null, null], "600 K": [null, null, null, null], "900 K": [null, null, null, null]}}, "fermi_level_above_the_conduction_band_bottom_eV": {"300 K": [-0.13, -0.07, 0.0, 0.12], "600 K": [-0.3, -0.18, -0.06, 0.12], "900 K": [-0.49, -0.31, -0.13, 0.12]}, "conductivity_mass_in_electron_masses": {"300 K": [2.9, 2.9, 3.1, 4.4], "600 K": [3.7, 3.7, 3.8, 4.8], "900 K": [4.3, 4.3, 4.3, 5.2]}, "seebeck_mass_in_electron_masses": {"300 K": [2.3, 2.3, 2.3, 1.5], "600 K": [1.9, 1.9, 1.9, 1.3], "900 K": [1.6, 1.6, 1.6, 1.2]}, "highest_power_factor_over_relaxation_time_1e10_W_per_m_K2_s": {"300 K": 4.3, "600 K": 6.7, "900 K": 7.9}, "doping_at_that_power_factor_per_cm3": {"300 K": 2e+20, "600 K": 3e+20, "900 K": 4e+20}, "seebeck_coefficient_at_that_power_factor_microvolt_per_K": {"300 K": -160, "600 K": -181, "900 K": -187}, "gap_of_these_bands_eV": 5.31}, "structure": {"cell": {"a": 32.286, "b": 3.423, "c": 5.978, "beta": 91.38}, "sites": [["Mg", "2a", 0, 0, 0], ["Mg", "2d", 0, 0.5, 0.5], ["Zr", "4i", 0.0793, 0, 0.679], ["Zr", "4i", 0.1874, 0, 0.3978], ["Zr", "4i", 0.2937, 0, 0.1156], ["Zr", "4i", 0.4003, 0, 0.8212], ["O", "4i", 0.0169, 0, 0.7016], ["O", "4i", 0.0653, 0, 0.0602], ["O", "4i", 0.1226, 0, 0.3966], ["O", "4i", 0.179, 0, 0.7609], ["O", "4i", 0.2289, 0, 0.1201], ["O", "4i", 0.2857, 0, 0.4776], ["O", "4i", 0.3349, 0, 0.8364], ["O", "4i", 0.3946, 0, 0.1773], ["O", "4i", 0.4391, 0, 0.5491]], "relaxed_in": "r²SCAN", "starting_structure": "a calculated one from the Alexandria database"}, "ground_state": {"method": "r²SCAN", "program": "dft", "energy_above_hull_meV_per_atom": 64, "magnetic_order": "none"}, "notes_on_the_results": {"notes": ["The bands are r²SCAN's, corrected by a fit to HSE06's own levels at 36 k-points. Near the edges the fit misses a point that is left out of it by about 2 meV, on average.", "The bands have a gap of 5.31 eV, against a gap of 4.28 eV in r²SCAN with spin–orbit coupling.", "The sums count the calculated bands' states within 1.2 eV of the band edges, with BoltzTraP2's limit on the Fermi function's argument (fd._FD_XMAX) set to 60. For the second set, our script finds the mean squared velocity at each energy in bins of 0.005 meV, on up to eight randomly shifted k-meshes.", "BoltzTraP2 interpolated the bands from 384 k-points that symmetry leaves distinct, and misses further points near the edges by about 1 meV. The crystal's lattice planes lie up to 16.1 Å apart, so each k-point near a band edge was put on a line of 16 across the zone, at right angles to those planes. As a check, the sums were repeated with lines of half as many, and with a Fourier series that is smoother from one line to the next, each time with other random shifts. That changes the given tables of Seebeck coefficients and conductivities by 5% or less, with a coefficient's size taken as at least 86 μV/K and at most 500. Any that it changes by over 5%, or doesn't give, is null, as is an axis's coefficient wherever its conductivity is. So is any mass or power factor that rests on one, or itself changes by over 10%, or whose best doping isn't settled. The values along an axis are null wherever it conducts under 2% as well as the best, since the fit's errors of a few meV can exceed the bands' own dispersion along it.", "The values without an axis are for grains of all orientations side by side. In so low a symmetry the axes are the conductivity's principal ones, which are found anew at each doping and temperature. It can conduct under 5% as well along the second and along the third as it does at best, so the coefficient there is of little use."]}, "run_times": {"this_property": ["r²SCAN+SOC single point with band energies, 4 runs (28 atoms, 49 k-points): from 13 s (bands at 6 k-points) to 55 s (bands at 55 k-points) on 16 vCPUs (AMD EPYC), summing to 1.9 min.", "Gaussian-process model of a hybrid's correction to the bands, 3 runs: 1 to 2 s each on 4 vCPUs (Intel Xeon), summing to 5 s.", "HSE06+SOC single point with band energies, 5 runs (28 atoms, 15 k-points, bands at 6 k-points, light settings): 66 to 99 s each on 32 vCPUs (AMD EPYC), summing to 7.0 min.", "r²SCAN+SOC single point with band energies, 6 runs (28 atoms, 49 k-points): from 47 s to 77 s (both of those: bands at 55 k-points) on 16 vCPUs (Intel Xeon), summing to 6.1 min.", "BoltzTraP2, band interpolation and Boltzmann transport, 3 runs (28 atoms, 25 bands): from 26 s (196 irreducible k-points) to 59 s (384 irreducible k-points) on 4 vCPUs (AMD EPYC), summing to 2.3 min.", "Together these used 6.1 vCPU-hours."]}}